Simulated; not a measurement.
{"formula": "CaMg2Pt", "space_group": "Pnma", "property": "optical response and colour of a metal", "method": {"name": "r²SCAN", "program": "dft", "known_error": "In our tests on 21 metals, its reflectance near 633 nm missed the measured one by 4 percentage points in the median, but by 19 to 28 in copper, TiN and AuAl₂, and in an earlier test by 38 in VN."}, "notes": ["The spectrum is that of independent particles, without local fields or spin–orbit coupling. The free electrons' damping isn't calculated, but taken as 0.1 eV. The transitions between bands are smeared by 0.1 eV, and their lifetimes, which would smooth peaks and dips, are left out.", "A reflectance is a flat surface's at normal incidence, and the colour is that of its mirror reflection in daylight. They and ε are means over polarisations. The film is free-standing and has that mean ε, and the sunlight is AM1.5G. The sphere is far smaller than the wavelength, and a value for a range is a mean over photon energy.", "The lowest plasmon is taken as the first energy at which ε₁ rises through zero with an ε₂ under 2, or under 5 if that zero is sharp. The strongest peak of energy loss can lie far higher."], "structure": {"cell": {"a": 7.917, "b": 7.94, "c": 5.665}, "sites": [["Ca", "4c", 0.0329, 0.25, 0.0964], ["Mg", "8d", 0.165, 0.0576, 0.6036], ["Pt", "4c", 0.3737, 0.25, 0.8871]], "relaxed_in": "r²SCAN", "starting_structure": "a calculated one from the Materials Cloud three-dimensional crystals database, as copied in the data set Massive Atomic Diversity"}, "values": {"unscreened_plasma_energy_of_free_electrons_eV": 3.87, "least_unscreened_plasma_energy_over_polarisations_eV": 3.43, "polarisation_of_plasmon_and_onset": "along b", "lowest_plasmon_eV": 7.99, "interband_onset_eV": null, "reflectance_percent": {"450 nm": 57, "550 nm": 64, "633 nm": 68, "650 nm": 69}, "permittivity_at_633_nm": {"ε1": -11, "ε2": 12}, "interband_ε2": {"0.5 eV": 77, "0.75 eV": 39, "1 eV": 46, "1.25 eV": 28, "1.5 eV": 19, "2 eV": 11, "3 eV": 6.0, "5 eV": 3.7}, "plasmonic_quality_−ε1/ε2_at_633_nm": 0.92, "colour_CIELAB": {"L*": 84, "a*": 0, "b*": 6, "C*": 6}, "sunlight_absorbed_by_an_opaque_piece_percent": 32, "daylight_through_a_10_nm_film_percent": 37, "width_of_hyperbolic_range_eV": 0.0, "absorption_of_a_small_sphere_in_water_um2_per_um3": {"400 to 700 nm": 30, "700 to 1350 nm": 4.5}, "mean_interband_ε2_from_800_to_2500_nm": 37}, "ground_state": {"method": "r²SCAN", "program": "dft", "energy_above_hull_meV_per_atom": 0, "magnetic_order": "none"}, "notes_on_the_results": {"notes": ["The DFT code found the electrons' ground state again for the spectrum, with its own PAW datasets, at the structure that an earlier build had relaxed. The spectrum's ε₁ includes, at each photon energy, the part from the empty bands above those that are summed, and from the atoms' cores where their datasets allow that.", "The free electrons' plasma energy is 3.87 eV (4.0 along a, 4.1 along b and 3.4 along c). The plasmon is given for light polarised along b, where the crystal conducts best. With the transitions between bands, the lowest plasmon lies at 7.99 eV, where that polarisation's ε₁ rises through zero and ε₂, with the free electrons' part, is 1.4. By axis, the lowest plasmons are: none under 8 eV along a, 7.99 eV along b and none under 8 eV along c.", "For light polarised along b, the ε₂ of the transitions between bands is already over 1 at 0.3 eV, the lowest energy that is looked at, so no onset is given. A clear window, in which it stays under 1 just above the plasmon, is looked for only where the plasmon lies under 5 eV.", "At 633 nm, depending on the polarisation, it reflects 69% along a, 70% along b and 65% along c, a contrast of 5 points.", "The absorption of a small sphere of it in water has no strong, clear peak between 0.5 and 5 eV, but rises to 96 μm² per μm³ by 5 eV. The sphere's plasmon needs ε₁ near −3.5 and a small ε₂.", "ε₁ only grazes zero at the plasmon of 7.99 eV, so a small change in ε₁ would remove that crossing. At energies just above the plasmon it stays under 0.01, and it turns negative again at 8.07 eV. Its widest positive stretch after that is from 10.09 eV to the spectrum's end, at 24.00 eV."]}, "run_times": {"this_property": ["r²SCAN single point with independent-particle optics (16 atoms, 160 k-points, 143 empty bands, k·p interpolation between 80 of the k-points): 92 s on 16 vCPUs (Intel Xeon)."]}}